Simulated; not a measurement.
{"formula": "Ba3YTe4", "space_group": "Cmmm", "property": "electric field gradients and quadrupole couplings", "method": {"name": "r²SCAN+rVV10", "program": "dft", "known_error": "In our tests on 74 crystals, 83 quadrupole couplings of various elements lay typically 10% from the measured ones, and within 25% four times in five, though small ones can be far off."}, "notes": ["The gradients are for atoms at rest. Vzz is the tensor's principal value of largest size. A coupling is the size of eQVzz/h, for the isotope's tabulated quadrupole moment Q (Stone, IAEA, INDC(NDS)-0833, 2021). A site's number counts its element's sites in the structure's order.", "Spin–orbit coupling is left out, which can move the gradients at and beside Te. In our tests it moved some heavy elements' by next to nothing, and Bi's in Bi₂Se₃ by over half."], "caution": "Some of these results are doubtful; see the notes after them.", "values": {"sites": {"Ba1": {"Vzz_1e21_V_per_m2": -1.34, "asymmetry": 0.64, "Vzz_axis": "along a", "isotope": "137Ba", "quadrupole_coupling_size_MHz": 7.64, "highest_NQR_line_MHz": 4.07}, "Ba2": {"Vzz_1e21_V_per_m2": 2.4, "asymmetry": 0.96, "Vzz_axis": "at 39° to its shortest bond (to Te)", "isotope": "137Ba", "quadrupole_coupling_size_MHz": 13.7, "highest_NQR_line_MHz": 7.82}, "Y": {"Vzz_1e21_V_per_m2": -1.06, "asymmetry": 0.64}, "Te1": {"Vzz_1e21_V_per_m2": -11.2, "asymmetry": 0.22}, "Te2": {"Vzz_1e21_V_per_m2": 11.1, "asymmetry": 0.1}}}, "structure": {"cell": {"a": 9.643, "b": 13.522, "c": 4.742}, "sites": [["Ba", "2a", 0, 0, 0], ["Ba", "4f", 0.25, 0.25, 0.5], ["Y", "2b", 0.5, 0, 0], ["Te", "4h", 0.276, 0, 0.5], ["Te", "4i", 0, 0.2654, 0]], "relaxed_in": "r²SCAN+rVV10", "starting_structure": "a calculated one from the Alexandria database"}, "ground_state": {"method": "r²SCAN+rVV10", "program": "dft", "energy_above_hull_meV_per_atom": 52, "magnetic_order": "none"}, "notes_on_the_results": {"notes": ["At Y, Te1 and Te2, a coarser mesh of k-points may change the gradient by up to a quarter, or by 0.04 × 10²¹ V/m² where it is small.", "Where the asymmetry is near 1, Vzz's sign and axis say little."]}, "run_times": {"this_property": ["r²SCAN+rVV10 single point with electric field gradients, 2 runs (8 atoms): 15 s (600 k-points) and 25 s (1,296 k-points) on 16 vCPUs (AMD EPYC)."]}}